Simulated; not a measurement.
{"formula": "La4ScMg5", "space_group": "P4/mmm", "property": "electric field gradients and quadrupole couplings", "method": {"name": "r²SCAN", "program": "dft", "known_error": "In our tests on 74 crystals, none a known magnet or with a U, 83 quadrupole couplings lay typically 10% from the measured ones, but small ones can be far off, and in four salts with nearly degenerate d orbitals Fe's Mössbauer splittings were mostly 1.6 to 3 times too large."}, "notes": ["The gradients are for atoms at rest. Vzz is the tensor's principal value of largest size. A coupling is the size of eQVzz/h, for the isotope's tabulated quadrupole moment Q (Stone, IAEA, INDC(NDS)-0833, 2021). A site's number counts its element's sites in the structure's order.", "The gradients are those of the magnetic state, whose order, uneven filling of the orbitals or slight distortion can give a site a gradient or an asymmetry that the structure's symmetry forbids. Where it makes a site's atoms differ, the largest is given. An NQR line leaves out the hyperfine field of that order, which would split it."], "caution": "Some of these results are doubtful; see the notes after them.", "structure": {"cell": {"a": 3.878, "c": 19.805}, "sites": [["La", "2g", 0, 0, 0.1884], ["La", "2g", 0, 0, 0.395], ["Sc", "1a", 0, 0, 0], ["Mg", "1d", 0.5, 0.5, 0.5], ["Mg", "2h", 0.5, 0.5, 0.0817], ["Mg", "2h", 0.5, 0.5, 0.292]], "relaxed_in": "r²SCAN", "starting_structure": "a calculated one from the Alexandria database"}, "values": {"sites": {"La1": {"Vzz_1e21_V_per_m2": -2.82, "asymmetry": 0.0, "isotope": "139La", "quadrupole_coupling_size_MHz": 14.0, "highest_NQR_line_MHz": 3.01}, "La2": {"Vzz_1e21_V_per_m2": -2.9, "asymmetry": 0.0, "isotope": "139La", "quadrupole_coupling_size_MHz": 14.5, "highest_NQR_line_MHz": 3.1}, "Sc": {"Vzz_1e21_V_per_m2": 0.68, "asymmetry": 0.0, "Vzz_axis": "along c", "isotope": "45Sc", "quadrupole_coupling_size_MHz": 3.6, "highest_NQR_line_MHz": 0.772}, "Mg1": {"Vzz_1e21_V_per_m2": -0.06, "asymmetry": 0.0, "isotope": "25Mg", "quadrupole_coupling_size_MHz": 0.301, "highest_NQR_line_MHz": 0.09}, "Mg2": {"Vzz_1e21_V_per_m2": -0.02}, "Mg3": {"Vzz_1e21_V_per_m2": 0.14, "asymmetry": 0.0, "isotope": "25Mg", "quadrupole_coupling_size_MHz": 0.669, "highest_NQR_line_MHz": 0.201}}}, "ground_state": {"method": "r²SCAN", "program": "dft", "energy_above_hull_meV_per_atom": 28, "magnetic_order": "antiferromagnetic", "kind_of_order_is_decided_in_this_method": false}, "notes_on_the_results": {"notes": ["At La1, La2, Mg1, Mg2 and Mg3, a coarser mesh of k-points may change the gradient by up to a quarter, or by 0.04 × 10²¹ V/m² where it is small.", "At Mg2 the asymmetry comes out as 0.00, and 25Mg's coupling and highest NQR line as 0.083 and 0.025 MHz. Only Vzz is given as a value, and it shows only that the gradient is near zero, since in a metal so small a one may be mostly the k-mesh's noise.", "The remaining notes are on the crystal's structure and ground state.", "The magnetic order is undecided, since the lowest states are too close to rank with confidence. Only some starts reach its moments, and DFT often gives such a metal moments that the real one lacks, so this one's may not be real."]}, "run_times": {"this_property": ["r²SCAN single point with electric field gradients, 2 runs (20 atoms, spin-polarised): 56 s (162 k-points) and 91 s (324 k-points) on 16 vCPUs (AMD EPYC)."]}}